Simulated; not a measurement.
{"formula": "CrFeNi2", "space_group": "P4/mmm", "property": "relaxed structure and formation energy", "method": {"name": "r²SCAN", "program": "dft", "known_error": "On magnetic metals in our tests, it missed measured formation enthalpies by 0.08 eV per atom and volumes by 2% on average. Its competing phases and elements may have used any of our builds. Put on one zero, their energies agreed within 0.13 meV per atom in nine of ten, but about one magnetic run in fifty ended in another state."}, "notes": ["A learned potential took the relaxation's first steps, and DFT finished it. No distortion of lower symmetry was looked for, except any that an order of spins or orbitals brings, so the crystal may be unstable against one.", "The hull is built from a list of measured and predicted phases of these elements, in the same method. Most of those were relaxed by a learned potential and then loosely by DFT, which in a few left the potential's cell as it was.", "In our tests the cohesive energies of 22 transition metals missed by 0.4 eV per atom on average, and a compound carries its elements' errors in proportion.", "The states at the Fermi level are averaged over about 0.1 eV.", "The formation energy is relative to antiferromagnetic bcc Cr, ferromagnetic bcc Fe and ferromagnetic fcc Ni.", "Our list of phases has no other structure of this formula, so none was compared.", "r²SCAN puts the magnetic metals Cr, Fe and Co too low in energy beside many of their compounds, so one that has been made can seem unstable, most of all where that element is among its competing phases. In our tests, the formation energies of CoSb, Co₂P, Zr₂Co, HfCo₂, FeGe, FeSi and Cr₃Si lay about 0.1 to 0.2 eV per atom above measured ones, but those of Pt's alloys with Cr or Fe (CrPt₃, FePt, FePt₃ and Fe₃Pt) lay about as far below.", "r²SCAN can give a metal moments that are too large, or that the real one lacks, and can choose the wrong order."], "caution": "Some of these results are doubtful; see the notes after them.", "structure": {"cell": {"a": 2.508, "c": 7.24}, "sites": [["Cr", "1a", 0, 0, 0], ["Fe", "1b", 0, 0, 0.5], ["Ni", "2h", 0.5, 0.5, 0.2559]], "relaxed_in": "r²SCAN", "before_relaxation": {"source": "a calculated one from the Alexandria database", "space_group": "P4/mmm", "cell": {"a": 2.473, "c": 7.312}, "sites": [["Cr", "1a", 0, 0, 0], ["Fe", "1b", 0, 0, 0.5], ["Ni", "2h", 0.5, 0.5, 0.2494]]}}, "values": {"formation_energy_eV_per_atom": -0.03, "energy_above_hull_meV_per_atom": 61, "cohesive_energy_eV_per_atom": 4.39, "band_gap_eV": 0.0, "states_at_fermi_level_per_eV_per_atom": 0.58, "unenhanced_sommerfeld_coefficient_mJ_per_K2_per_mol_of_atoms": 1.37, "density_g_per_cm3": 8.21, "volume_Å3_per_atom": 11.39, "magnetic_order": "antiferromagnetic", "kind_of_order_is_decided_in_this_method": true, "net_moment_μB_per_formula_unit": 0.0, "dimensions_of_bonding": 3, "is_polar": false, "nearest_neighbours_Å": {"Fe–Ni": 2.5, "Cr–Cr": 2.51}, "neighbours": {"Cr": "4 Cr at 2.51 Å and 8 Ni at 2.56 Å [cuboctahedron]", "Fe": "8 Ni at 2.50 Å and 4 Fe at 2.51 Å [cuboctahedron]", "Ni": "4 Fe at 2.50 Å, 4 Ni at 2.51 Å and 4 Cr at 2.56 Å [cuboctahedron]"}, "shortest_distances_of_other_pairs_Å": {"Cr–Fe": 3.62}, "lowest_mixture_of_other_formulas": [{"formula": "FeNi3", "space_group": "Pm-3m", "share_of_atoms": 0.5, "formation_energy_eV_per_atom": -0.13, "structure_is_from": "the Materials Project"}, {"formula": "FeNi", "space_group": "P4/mmm", "share_of_atoms": 0.25, "formation_energy_eV_per_atom": -0.105, "structure_is_from": "the Materials Project"}, {"formula": "Cr", "share_of_atoms": 0.25}], "energy_above_that_mixture_meV_per_atom": 61}, "notes_on_the_results": {"notes": ["In its magnetic order, a distortion shifts atoms by up to 0.05 Å, which is averaged out in the structure that is given."]}, "run_times": {"relaxation_and_ground_state": ["The learned potential PET-OMat, first guess at the structure, which DFT may not use (4 atoms): 8 s on 4 vCPUs (AMD EPYC).", "r²SCAN single point, 35 runs: from 6 s (4 atoms, 800 k-points, spin-polarised, light settings) to 69 s (8 atoms, 400 k-points, spin-polarised, light settings) on 4 vCPUs (Intel Xeon), summing to 12 min.", "r²SCAN single point (16 atoms, 484 k-points, spin-polarised): 26 s on 16 vCPUs (Intel Xeon).", "r²SCAN relaxation, 2 runs (4 atoms, 864 k-points, spin-polarised, 6 steps): 21 to 30 s each on 4 vCPUs (Intel Xeon).", "r²SCAN relaxation, 7 runs (spin-polarised): from 13 s (8 atoms, 512 k-points, 7 steps) to 45 s (16 atoms, 484 k-points, 5 steps) on 16 vCPUs, summing to 3.2 min.", "r²SCAN single point with band energies (16 atoms, 484 k-points, bands at 141 k-points, spin-polarised): 60 s on 16 vCPUs (Intel Xeon).", "Together these used 2.1 vCPU-hours."]}}